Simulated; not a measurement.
{"pair": "Ti–Fe", "atomic_numbers": [22, 26], "series": ["Short-range repulsion between Ti and another atom", "Short-range repulsion between Fe and another atom"], "about": "The energy of two neutral atoms as they're pushed together, over that of the separate atoms in the same method. It sets how an ion scatters and slows in plasma etching, sputtering and implantation. Each value is that of the lowest electronic state found with the nuclei at rest. A real collision can be too fast to stay in that state, and can eject electrons, and in a solid the neighbours change the last few eV.", "method": "All-electron calculations in PySCF, spin-unrestricted, with scalar relativity (spin-free X2C), Gaussian nuclei, density fitting and no spin–orbit coupling. The basis is Dyall's uncontracted all-electron triple-zeta one, to which we added even-tempered diffuse functions, and d and f functions in its gaps. It has no counterpoise correction. Of the functionals, r²SCAN is the main one, and only ωB97M-V has a term for dispersion.", "search": "At each distance r²SCAN searched the spins and the numbers of filled σ, π, δ and φ orbitals, in the like double-zeta basis, with real orbitals and the symmetry C2v. It moved one electron at a time, tried the neighbouring distances' configurations and orbitals, and tried opposite spins on the two atoms. The other methods ranked up to twelve of its configurations within 2 eV of its lowest, in that basis. Its own lowest few and each of theirs were then run in the triple-zeta basis, where each method gives its lowest. They all start from r²SCAN's orbitals, so they can miss a state that it puts higher or lacks, as where Hartree–Fock would part the two spins further, or slide into another of the same symmetry. No solution's stability was tested, so one may be a saddle point, and too high. For each free atom, up to eight within 2 eV were run in every method. A d-block atom was also run from every high-spin filling of its s and d orbitals, and of their hybrids. Under about 100 eV, Hartree–Fock then made a like search of its own for the pair, and gives the lower of its two results. MP2 and CCSD(T) weren't run on that search's states.", "correlated_methods": "CCSD(T) is unrestricted MP2 in the triple-zeta basis, plus the difference between CCSD(T) and MP2 in the double-zeta one, without its highest empty orbitals. For the pair it's the lowest over the configurations that are lowest in r²SCAN, ωB97M-V or MP2. A run with an amplitude over 0.6 has broken down, and isn't counted, for the pair or for an atom. CCSD(T) also needs the same Hartree–Fock determinant in both bases. So under 100 eV it isn't given where a jump in the difference between their MP2 correlation energies suggests otherwise, as at about 0.2% of points. MP2 and CCSD(T) correlate the outer 28 of the 48 electrons, and are given only at distances where a gap still lies between those and the rest. In MP2 tests of four heavy pairs that freeze shallow shells, that raised the repulsion by up to 4% at 20 to 110 eV, and by up to 16% at a few eV.", "formulas": "ZBL, Kr–C and Molière aren't calculations of this pair. They're the general screened Coulomb formulas that simulators of sputtering and implantation use, with the last two on Firsov's screening length, as in SDTrimSP's manual (Mutzke et al., report IPP 2019-02).", "numerical_checks": "A sample of 89 pairs was searched again, about twice as widely. Atoms with open d shells are the hardest to search, and there is one such atom in 39 of those pairs, and two in 14. Of the sample's 1845 distances, the second search was over 0.05 eV lower at 5 (at worst by 0.08 eV, for Mg–La at 2.2 Å, or 4% of its energy of 2.11 eV), and the first at 4 (at worst by 0.12 eV, for Br–Zr at 2 Å, or 7.1% of its energy of -1.67 eV). At 24 test geometries of 12 pairs, a much finer grid, exact integrals on the same density, and dropping fewer nearly dependent functions each moved r²SCAN's repulsion by at most 0.004 eV, and at most 0.7%.", "lab_check": "This sort of pair hasn't been checked against measurements, which we have only for pairs of noble gases. Pairs of noble gases missed our check against 26 curves of 14 pairs, which were fitted to the scattering of fast beams between 1954 and 1974, and mostly come from one review (Leonas, Sov. Phys. Usp. 15, 266 (1973)). At the middles of those curves, from 0.4 to 78 eV, r²SCAN's closest approach is off by a mean 5.4% (the mark was 5%, the signed mean is +3.7% and the worst 13%), CCSD(T)'s by 5.4% and the ZBL formula's by 9.7%. In its changes between pairs, of a mean 0.61 Å, r²SCAN is off by 21% (the mark was a third), with the right sign in 219 of the 222 over 0.1 Å.", "doubts": ["CCSD(T) puts the free Ti atom's configuration that is lowest in r²SCAN 0.9 eV over another. So the two methods' curves end in unlike atoms, and r²SCAN's last few eV are less sure, as are the formulas' errors against them.", "Some of these results are doubtful; see the notes after them."], "free_atoms_in_r²SCAN": {"Ti": {"spin": 4, "highest_filled_level_eV": -2.77, "spin_in_other_methods": {"PBE0": 2, "ωB97M-V": 2, "Hartree–Fock": 2, "MP2": 2, "CCSD(T)": 2}}, "Fe": {"spin": 4, "highest_filled_level_eV": -4.53}}, "energies_eV": [{"distance_Å": 0.2, "r²SCAN": 10646.8, "LDA": 10625.9, "PBE0": 10642.8, "ωB97M-V": 10648.3, "Hartree–Fock": 10657.7, "ZBL": 10440.9, "Kr–C": 10518.7, "Molière": 10194.3}, {"distance_Å": 0.25, "r²SCAN": 6530.4, "LDA": 6512.4, "PBE0": 6526.7, "ωB97M-V": 6530.8, "Hartree–Fock": 6539.3, "MP2": 6534.7, "CCSD(T)": 6536.0, "ZBL": 6463.3, "Kr–C": 6589.8, "Molière": 6510.0}, {"distance_Å": 0.3, "r²SCAN": 4177.8, "LDA": 4163.3, "PBE0": 4174.9, "ωB97M-V": 4178.3, "Hartree–Fock": 4183.5, "MP2": 4180.0, "CCSD(T)": 4181.1, "ZBL": 4233.0, "Kr–C": 4367.8, "Molière": 4438.0}, {"distance_Å": 0.35, "r²SCAN": 2801.4, "LDA": 2789.0, "PBE0": 2799.1, "ωB97M-V": 2802.1, "Hartree–Fock": 2806.2, "MP2": 2802.9, "CCSD(T)": 2804.0, "ZBL": 2890.6, "Kr–C": 3012.6, "Molière": 3167.4}, {"distance_Å": 0.4, "r²SCAN": 1967.0, "LDA": 1956.4, "PBE0": 1965.4, "ωB97M-V": 1968.3, "Hartree–Fock": 1971.7, "MP2": 1968.8, "CCSD(T)": 1969.9, "ZBL": 2039.4, "Kr–C": 2141.4, "Molière": 2336.3}, {"distance_Å": 0.45, "r²SCAN": 1434.3, "LDA": 1425.1, "PBE0": 1433.3, "ωB97M-V": 1435.8, "Hartree–Fock": 1440.1, "MP2": 1435.9, "CCSD(T)": 1437.5, "ZBL": 1477.3, "Kr–C": 1559.1, "Molière": 1765.2}, {"distance_Å": 0.5, "r²SCAN": 1045.9, "LDA": 1037.8, "PBE0": 1045.2, "ωB97M-V": 1047.3, "Hartree–Fock": 1053.2, "MP2": 1046.6, "CCSD(T)": 1048.8, "ZBL": 1093.6, "Kr–C": 1157.8, "Molière": 1357.9}, {"distance_Å": 0.6, "r²SCAN": 528.8, "LDA": 522.5, "PBE0": 528.5, "ωB97M-V": 530.0, "Hartree–Fock": 535.8, "MP2": 527.8, "CCSD(T)": 530.5, "ZBL": 630.7, "Kr–C": 669.8, "Molière": 834.8}, {"distance_Å": 0.7, "r²SCAN": 277.0, "LDA": 271.8, "PBE0": 276.8, "ωB97M-V": 278.1, "Hartree–Fock": 283.9, "MP2": 275.3, "CCSD(T)": 278.3, "ZBL": 383.2, "Kr–C": 407.5, "Molière": 531.3}, {"distance_Å": 0.8, "r²SCAN": 151.7, "LDA": 147.1, "PBE0": 151.8, "ωB97M-V": 152.9, "Hartree–Fock": 159.7, "MP2": 149.4, "CCSD(T)": 153.0, "ZBL": 241.9, "Kr–C": 257.6, "Molière": 346.1}, {"distance_Å": 0.9, "r²SCAN": 85.45, "LDA": 81.15, "PBE0": 85.79, "ωB97M-V": 86.81, "Hartree–Fock": 94.85, "MP2": 82.22, "CCSD(T)": 86.87, "ZBL": 157.3, "Kr–C": 167.8, "Molière": 229.3}, {"distance_Å": 1.0, "r²SCAN": 47.64, "LDA": 43.45, "PBE0": 48.24, "ωB97M-V": 49.19, "Hartree–Fock": 58.39, "MP2": 43.2, "CCSD(T)": 49.06, "ZBL": 104.8, "Kr–C": 111.9, "Molière": 153.9}, {"distance_Å": 1.1, "r²SCAN": 24.97, "LDA": 20.81, "PBE0": 25.82, "ωB97M-V": 26.71, "Hartree–Fock": 36.8, "MP2": 19.08, "CCSD(T)": 26.27, "ZBL": 71.28, "Kr–C": 75.92, "Molière": 104.4}, {"distance_Å": 1.2, "r²SCAN": 11.47, "LDA": 7.344, "PBE0": 12.56, "ωB97M-V": 13.42, "Hartree–Fock": 24.17, "MP2": 4.166, "CCSD(T)": 12.65, "ZBL": 49.33, "Kr–C": 52.26, "Molière": 71.37}, {"distance_Å": 1.3, "r²SCAN": 3.821, "LDA": -0.257, "PBE0": 5.137, "ωB97M-V": 5.989, "Hartree–Fock": 16.9, "MP2": -3.22, "CCSD(T)": 5.025, "ZBL": 34.68, "Kr–C": 36.38, "Molière": 49.14}, {"distance_Å": 1.4, "r²SCAN": -0.181, "LDA": -4.213, "PBE0": 1.333, "ωB97M-V": 2.197, "Hartree–Fock": 12.37, "MP2": -7.966, "CCSD(T)": 1.155, "ZBL": 24.74, "Kr–C": 25.56, "Molière": 34.04}, {"distance_Å": 1.5, "r²SCAN": -2.014, "LDA": -6.007, "PBE0": -0.338, "ωB97M-V": 0.551, "Hartree–Fock": 9.489, "MP2": -8.295, "CCSD(T)": -0.486, "ZBL": 17.88, "Kr–C": 18.08, "Molière": 23.7}], "closest_approach": {"about": "The turning point of a head-on collision with that energy in the centre-of-mass frame, by interpolating each method's energies.", "values": [{"energy_eV": 1, "distance_Å": {"r²SCAN": 1.362, "LDA": 1.278, "PBE0": 1.413, "ωB97M-V": 1.461, "MP2": 1.236, "CCSD(T)": 1.406, "ZBL": 2.573, "Kr–C": 2.39, "Molière": 2.417}, "formulas'_errors_in_%_of_r²SCAN's_distance": {"ZBL": 89.0, "Kr–C": 75.5, "Molière": 77.5}, "of_the_methods_but_Hartree–Fock": {"spread_in_%_of_r²SCAN's_distance": 16.5, "against_ZBL": "all stop the atoms closer together"}}, {"energy_eV": 3, "distance_Å": {"r²SCAN": 1.316, "LDA": 1.249, "PBE0": 1.348, "ωB97M-V": 1.372, "MP2": 1.212, "CCSD(T)": 1.343, "ZBL": 2.125, "Kr–C": 2.044, "Molière": 2.092}, "formulas'_errors_in_%_of_r²SCAN's_distance": {"ZBL": 61.5, "Kr–C": 55.3, "Molière": 59.0}, "of_the_methods_but_Hartree–Fock": {"spread_in_%_of_r²SCAN's_distance": 12.1, "against_ZBL": "all stop the atoms closer together"}}, {"energy_eV": 10, "distance_Å": {"r²SCAN": 1.215, "LDA": 1.175, "PBE0": 1.228, "ωB97M-V": 1.239, "Hartree–Fock": 1.479, "MP2": 1.153, "CCSD(T)": 1.228, "ZBL": 1.689, "Kr–C": 1.675, "Molière": 1.743}, "formulas'_errors_in_%_of_r²SCAN's_distance": {"ZBL": 39.0, "Kr–C": 37.9, "Molière": 43.5}, "of_the_methods_but_Hartree–Fock": {"spread_in_%_of_r²SCAN's_distance": 7.0, "against_ZBL": "all stop the atoms closer together"}}, {"energy_eV": 30, "distance_Å": {"r²SCAN": 1.073, "LDA": 1.053, "PBE0": 1.077, "ωB97M-V": 1.082, "Hartree–Fock": 1.147, "MP2": 1.049, "CCSD(T)": 1.08, "ZBL": 1.342, "Kr–C": 1.354, "Molière": 1.435}, "formulas'_errors_in_%_of_r²SCAN's_distance": {"ZBL": 25.1, "Kr–C": 26.2, "Molière": 33.7}, "of_the_methods_but_Hartree–Fock": {"spread_in_%_of_r²SCAN's_distance": 3.1, "against_ZBL": "all stop the atoms closer together"}}, {"energy_eV": 100, "distance_Å": {"r²SCAN": 0.873, "LDA": 0.865, "PBE0": 0.873, "ωB97M-V": 0.875, "Hartree–Fock": 0.889, "MP2": 0.868, "CCSD(T)": 0.875, "ZBL": 1.012, "Kr–C": 1.028, "Molière": 1.111}, "formulas'_errors_in_%_of_r²SCAN's_distance": {"ZBL": 16.0, "Kr–C": 17.9, "Molière": 27.3}, "of_the_methods_but_Hartree–Fock": {"spread_in_%_of_r²SCAN's_distance": 1.1, "against_ZBL": "all stop the atoms closer together"}}, {"energy_eV": 300, "distance_Å": {"r²SCAN": 0.687, "LDA": 0.684, "PBE0": 0.687, "ωB97M-V": 0.688, "Hartree–Fock": 0.691, "MP2": 0.686, "CCSD(T)": 0.688, "ZBL": 0.752, "Kr–C": 0.766, "Molière": 0.834}, "formulas'_errors_in_%_of_r²SCAN's_distance": {"ZBL": 9.5, "Kr–C": 11.5, "Molière": 21.4}, "of_the_methods_but_Hartree–Fock": {"spread_in_%_of_r²SCAN's_distance": 0.5, "against_ZBL": "all stop the atoms closer together"}}, {"energy_eV": 1000, "distance_Å": {"r²SCAN": 0.507, "LDA": 0.506, "PBE0": 0.507, "ωB97M-V": 0.507, "Hartree–Fock": 0.508, "MP2": 0.507, "CCSD(T)": 0.507, "ZBL": 0.515, "Kr–C": 0.526, "Molière": 0.562}, "formulas'_errors_in_%_of_r²SCAN's_distance": {"ZBL": 1.7, "Kr–C": 3.7, "Molière": 10.9}, "of_the_methods_but_Hartree–Fock": {"spread_in_%_of_r²SCAN's_distance": 0.3, "against_ZBL": "all stop the atoms closer together"}}, {"energy_eV": 3000, "distance_Å": {"r²SCAN": 0.341, "LDA": 0.3404, "PBE0": 0.3409, "ωB97M-V": 0.341, "Hartree–Fock": 0.3412, "MP2": 0.341, "CCSD(T)": 0.3411, "ZBL": 0.3449, "Kr–C": 0.3506, "Molière": 0.3586}, "formulas'_errors_in_%_of_r²SCAN's_distance": {"ZBL": 1.2, "Kr–C": 2.8, "Molière": 5.2}, "of_the_methods_but_Hartree–Fock": {"spread_in_%_of_r²SCAN's_distance": 0.2, "against_ZBL": "all stop the atoms closer together"}}]}, "momentum_transfer_cross_section": {"about": "The classical scattering integral of 1 − cos θ over the impact area, at that energy in the centre-of-mass frame, by our own quadrature. A calculated curve counts only where it's positive, so the pair's attraction is left out. The nuclear stopping is the energy that the moving atom loses to one at rest, integrated over the impact area, and so is that area times half its loss in a head-on collision. It's for the elements' mean masses, and leaves out electronic stopping.", "values": [{"energy_eV": 100, "area_Å²": {"r²SCAN": 2.77, "LDA": 2.72, "PBE0": 2.77, "MP2": 2.73, "CCSD(T)": 2.79, "ZBL": 3.83, "Kr–C": 3.96, "Molière": 4.56}, "formulas'_errors_in_%_of_r²SCAN's_area": {"ZBL": 38.5, "Kr–C": 42.9, "Molière": 64.7}, "nuclear_stopping": {"Ti on Fe": {"energy_in_the_laboratory_eV": 186, "eV_Å²": {"r²SCAN": 256.0, "ZBL": 354.0}}, "Fe on Ti": {"energy_in_the_laboratory_eV": 217, "eV_Å²": {"r²SCAN": 298.0, "ZBL": 413.0}}}}, {"energy_eV": 300, "area_Å²": {"r²SCAN": 1.76, "LDA": 1.75, "PBE0": 1.76, "MP2": 1.76, "CCSD(T)": 1.77, "ZBL": 2.19, "Kr–C": 2.27, "Molière": 2.69}, "formulas'_errors_in_%_of_r²SCAN's_area": {"ZBL": 24.4, "Kr–C": 29.1, "Molière": 52.8}, "nuclear_stopping": {"Ti on Fe": {"energy_in_the_laboratory_eV": 557, "eV_Å²": {"r²SCAN": 488.0, "ZBL": 607.0}}, "Fe on Ti": {"energy_in_the_laboratory_eV": 650, "eV_Å²": {"r²SCAN": 569.0, "ZBL": 708.0}}}}, {"energy_eV": 1000, "area_Å²": {"r²SCAN": 0.988, "LDA": 0.984, "PBE0": 0.987, "MP2": 0.99, "CCSD(T)": 0.989, "ZBL": 1.08, "Kr–C": 1.12, "Molière": 1.31}, "formulas'_errors_in_%_of_r²SCAN's_area": {"ZBL": 9.1, "Kr–C": 13.4, "Molière": 32.8}, "nuclear_stopping": {"Ti on Fe": {"energy_in_the_laboratory_eV": 1857, "eV_Å²": {"r²SCAN": 912.0, "ZBL": 995.0}}, "Fe on Ti": {"energy_in_the_laboratory_eV": 2167, "eV_Å²": {"r²SCAN": 1060.0, "ZBL": 1160.0}}}}, {"energy_eV": 3000, "area_Å²": {"r²SCAN": 0.498, "LDA": 0.496, "PBE0": 0.498, "MP2": 0.499, "CCSD(T)": 0.498, "ZBL": 0.509, "Kr–C": 0.528, "Molière": 0.58}, "formulas'_errors_in_%_of_r²SCAN's_area": {"ZBL": 2.1, "Kr–C": 6.0, "Molière": 16.4}, "nuclear_stopping": {"Ti on Fe": {"energy_in_the_laboratory_eV": 5571, "eV_Å²": {"r²SCAN": 1380.0, "ZBL": 1410.0}}, "Fe on Ti": {"energy_in_the_laboratory_eV": 6500, "eV_Å²": {"r²SCAN": 1610.0, "ZBL": 1640.0}}}}]}, "electronic_states": {"about": "In r²SCAN. The screening is the energy as a share of the bare nuclei's repulsion. The spin is the excess of electrons with one spin over those with the other, or 2S. Where S² is well over S(S + 1), the determinant mixes several spin states, and its spin needn't be the true ground state's. Other methods' spins are given where their lowest configuration's differs. A dipole is positive if the second atom's end is. The next configuration's energy is over the lowest's, and is given only where one that was run lies within 1 eV. It has to differ in its numbers of σ, π, δ or φ electrons, or of doubly filled orbitals.", "values": [{"distance_Å": 0.2, "screening": 0.259, "electrons": "21 σ, 21 π, 6 δ", "spin": 4, "S²": 6.02, "highest_filled_level_eV": -2.66, "dipole_D": 1.5, "next_configuration_eV": 0.94, "starts_tried": 20}, {"distance_Å": 0.25, "screening": 0.198, "electrons": "20 σ, 24 π, 4 δ", "spin": 0, "S²": 0.0, "highest_filled_level_eV": -5.63, "dipole_D": -2.27, "starts_tried": 9}, {"distance_Å": 0.3, "screening": 0.152, "electrons": "20 σ, 24 π, 4 δ", "spin": 0, "S²": 0.0, "highest_filled_level_eV": -5.6, "dipole_D": -2.45, "starts_tried": 9}, {"distance_Å": 0.35, "screening": 0.119, "electrons": "20 σ, 24 π, 4 δ", "spin": 0, "S²": 0.0, "highest_filled_level_eV": -5.18, "dipole_D": -2.58, "next_configuration_eV": 0.43, "starts_tried": 10}, {"distance_Å": 0.4, "screening": 0.0955, "electrons": "21 σ, 23 π, 4 δ", "spin": 2, "S²": 2.01, "highest_filled_level_eV": -4.98, "dipole_D": 0.43, "next_configuration_eV": 0.61, "starts_tried": 17}, {"distance_Å": 0.45, "screening": 0.0784, "electrons": "22 σ, 22 π, 4 δ", "spin": 2, "S²": 2.04, "highest_filled_level_eV": -4.25, "dipole_D": 2.61, "spin_in_other_methods": {"Hartree–Fock": 4}, "next_configuration_eV": 0.33, "starts_tried": 18}, {"distance_Å": 0.5, "screening": 0.0635, "electrons": "23 σ, 21 π, 4 δ", "spin": 2, "S²": 2.02, "highest_filled_level_eV": -3.99, "dipole_D": -1.3, "next_configuration_eV": 0.58, "starts_tried": 18}, {"distance_Å": 0.6, "screening": 0.0385, "electrons": "24 σ, 20 π, 4 δ", "spin": 0, "S²": 0.0, "highest_filled_level_eV": -3.54, "dipole_D": 1.73, "starts_tried": 9}, {"distance_Å": 0.7, "screening": 0.0235, "electrons": "24 σ, 20 π, 4 δ", "spin": 0, "S²": 0.0, "highest_filled_level_eV": -4.17, "dipole_D": -0.87, "starts_tried": 8}, {"distance_Å": 0.8, "screening": 0.0147, "electrons": "24 σ, 20 π, 4 δ", "spin": 0, "S²": 0.0, "highest_filled_level_eV": -4.07, "dipole_D": -1.95, "starts_tried": 8}, {"distance_Å": 0.9, "screening": 0.00934, "electrons": "24 σ, 20 π, 4 δ", "spin": 0, "S²": 0.0, "highest_filled_level_eV": -3.95, "dipole_D": -2.36, "starts_tried": 8}, {"distance_Å": 1.0, "screening": 0.00578, "electrons": "24 σ, 20 π, 4 δ", "spin": 0, "S²": 0.0, "highest_filled_level_eV": -3.87, "dipole_D": -2.43, "starts_tried": 8}, {"distance_Å": 1.1, "screening": 0.00334, "electrons": "24 σ, 20 π, 4 δ", "spin": 0, "S²": 0.0, "highest_filled_level_eV": -3.84, "dipole_D": -2.3, "starts_tried": 8}, {"distance_Å": 1.2, "screening": 0.00167, "electrons": "24 σ, 20 π, 4 δ", "spin": 0, "S²": 0.0, "highest_filled_level_eV": -3.86, "dipole_D": -2.1, "next_configuration_eV": 0.99, "starts_tried": 23}, {"distance_Å": 1.3, "screening": 0.000603, "electrons": "24 σ, 20 π, 4 δ", "spin": 0, "S²": 0.11, "highest_filled_level_eV": -3.92, "dipole_D": -1.75, "next_configuration_eV": 0.97, "starts_tried": 22}, {"distance_Å": 1.4, "screening": -3.07e-05, "electrons": "24 σ, 20 π, 4 δ", "spin": 0, "S²": 0.1, "highest_filled_level_eV": -4.03, "dipole_D": -1.65, "starts_tried": 31}, {"distance_Å": 1.5, "screening": -0.000367, "electrons": "24 σ, 20 π, 4 δ", "spin": 0, "S²": 0.07, "highest_filled_level_eV": -4.17, "dipole_D": -1.65, "starts_tried": 31}]}, "convergence_with_the_basis": [{"distance_Å": 0.35, "r²SCAN_eV": {"double_zeta": 2845.5, "triple_zeta": 2801.4, "quadruple_zeta": 2799.7}, "triple_over_quadruple_in_%": 0.1}, {"distance_Å": 0.7, "r²SCAN_eV": {"double_zeta": 284.7, "triple_zeta": 277.0, "quadruple_zeta": 276.4}, "triple_over_quadruple_in_%": 0.2}, {"distance_Å": 1.1, "r²SCAN_eV": {"double_zeta": 25.95, "triple_zeta": 24.97, "quadruple_zeta": 24.89}, "triple_over_quadruple_in_%": 0.3}, {"distance_Å": 1.3, "r²SCAN_eV": {"double_zeta": 4.007, "triple_zeta": 3.821, "quadruple_zeta": 3.802}, "triple_over_quadruple_in_%": 0.5}], "against_VASP": {"about": "How close VASP's PAW files can come. These are other runs than those above: r²SCAN without spin and with Fermi smearing of 0.3 eV, for the pair and its atoms, so that both codes treat spin and occupations alike. The values are free energies. VASP had its PBE-made files, a cubic box of 11 Å and the stated cutoff. Its error is against PySCF with all electrons, and includes those of its frozen cores, its overlapping spheres, its cutoff and its box, and that of PySCF's basis. The box's reached 3.5% in tests with Cs, at 3 eV. VASP's error is given as a percentage only where the all-electron repulsion is over 3 eV. A null is a run that didn't converge or finish, as VASP's may not where its spheres overlap far.", "values": [{"distance_Å": 0.8, "all_electrons_eV": 147.8, "VASP_eV": {"Ti and Fe at 400 eV": 98.0, "Ti_pv and Fe_pv at 400 eV": 231.3, "Ti_sv_GW and Fe_sv_GW at 900 eV": 234.3}, "error_in_%": {"Ti and Fe at 400 eV": -33.7, "Ti_pv and Fe_pv at 400 eV": 56.5, "Ti_sv_GW and Fe_sv_GW at 900 eV": 58.4}}, {"distance_Å": 0.9, "all_electrons_eV": 81.58, "VASP_eV": {"Ti and Fe at 400 eV": 59.98, "Ti_pv and Fe_pv at 400 eV": 134.7, "Ti_sv_GW and Fe_sv_GW at 900 eV": 121.9}, "error_in_%": {"Ti and Fe at 400 eV": -26.5, "Ti_pv and Fe_pv at 400 eV": 65.1, "Ti_sv_GW and Fe_sv_GW at 900 eV": 49.5}}, {"distance_Å": 1.0, "all_electrons_eV": 43.76, "VASP_eV": {"Ti and Fe at 400 eV": 34.4, "Ti_pv and Fe_pv at 400 eV": 72.45, "Ti_sv_GW and Fe_sv_GW at 900 eV": 60.56}, "error_in_%": {"Ti and Fe at 400 eV": -21.4, "Ti_pv and Fe_pv at 400 eV": 65.6, "Ti_sv_GW and Fe_sv_GW at 900 eV": 38.4}}, {"distance_Å": 1.1, "all_electrons_eV": 21.07, "VASP_eV": {"Ti and Fe at 400 eV": 18.14, "Ti_pv and Fe_pv at 400 eV": 35.95, "Ti_sv_GW and Fe_sv_GW at 900 eV": 27.58}, "error_in_%": {"Ti and Fe at 400 eV": -13.9, "Ti_pv and Fe_pv at 400 eV": 70.6, "Ti_sv_GW and Fe_sv_GW at 900 eV": 30.9}}, {"distance_Å": 1.2, "all_electrons_eV": 7.566, "VASP_eV": {"Ti and Fe at 400 eV": 7.987, "Ti_pv and Fe_pv at 400 eV": 16.01, "Ti_sv_GW and Fe_sv_GW at 900 eV": 9.922}, "error_in_%": {"Ti and Fe at 400 eV": 5.6, "Ti_pv and Fe_pv at 400 eV": 111.6, "Ti_sv_GW and Fe_sv_GW at 900 eV": 31.1}}, {"distance_Å": 1.3, "all_electrons_eV": -0.078, "VASP_eV": {"Ti and Fe at 400 eV": 1.49, "Ti_pv and Fe_pv at 400 eV": 5.215, "Ti_sv_GW and Fe_sv_GW at 900 eV": 0.674}}, {"distance_Å": 1.4, "all_electrons_eV": -4.071, "VASP_eV": {"Ti and Fe at 400 eV": -2.592, "Ti_pv and Fe_pv at 400 eV": -0.633, "Ti_sv_GW and Fe_sv_GW at 900 eV": -3.874}}, {"distance_Å": 1.5, "all_electrons_eV": -5.901, "VASP_eV": {"Ti and Fe at 400 eV": -4.891, "Ti_pv and Fe_pv at 400 eV": -3.702, "Ti_sv_GW and Fe_sv_GW at 900 eV": -5.855}}, {"distance_Å": 1.6, "all_electrons_eV": -6.52, "VASP_eV": {"Ti and Fe at 400 eV": -5.962, "Ti_pv and Fe_pv at 400 eV": -5.177, "Ti_sv_GW and Fe_sv_GW at 900 eV": -6.499}}, {"distance_Å": 1.8, "all_electrons_eV": -6.178, "VASP_eV": {"Ti and Fe at 400 eV": -6.12, "Ti_pv and Fe_pv at 400 eV": -5.764, "Ti_sv_GW and Fe_sv_GW at 900 eV": -6.156}}, {"distance_Å": 2.0, "all_electrons_eV": -5.196, "VASP_eV": {"Ti and Fe at 400 eV": -5.249, "Ti_pv and Fe_pv at 400 eV": -5.065, "Ti_sv_GW and Fe_sv_GW at 900 eV": -5.177}}]}, "notes_on_the_results": {"doubts": ["At 1.3, 1.4, 1.5 Å a coupled-cluster amplitude is over 0.25, so one determinant describes the pair poorly, and MP2 and CCSD(T) are less sure there.", "At 1, 1.1, 1.2, 1.3, 1.4, 1.5 Å MP2 is over 1.5 eV and over 10% from CCSD(T), so its second order isn't enough there."]}, "run_times": ["a free atom's levels in PySCF, in r²SCAN and then Hartree–Fock, to choose its frozen core, 2 runs (1 atoms): 5 to 9 s each on 16 vCPUs (AMD EPYC).", "all-electron runs of a free atom in PySCF: a search of its configurations in r²SCAN, and then LDA, PBE0, ωB97M-V, Hartree–Fock, MP2 and CCSD(T), 2 runs (1 atoms): 110 to 135 s each on 16 vCPUs (AMD EPYC, Intel Xeon).", "all-electron runs of the pair at each distance in PySCF: a search of its configurations in r²SCAN, and then LDA, PBE0, ωB97M-V, Hartree–Fock, MP2 and CCSD(T) (2 atoms): 6,174 s on 32 vCPUs (AMD EPYC).", "a search of the pair's configurations, in all-electron Hartree–Fock in PySCF (2 atoms): 1,577 s on 16 vCPUs (Intel Xeon).", "all-electron runs of a free atom in PySCF, from each high-spin filling of its s and d orbitals: r²SCAN, LDA, PBE0, ωB97M-V, Hartree–Fock, MP2 and CCSD(T), 2 runs (1 atoms): 83 to 98 s each on 16 vCPUs (AMD EPYC, Intel Xeon).", "all-electron r²SCAN single points without spin in PySCF, of the pair and its atoms (2 atoms): 137 s on 16 vCPUs (AMD EPYC)."]}